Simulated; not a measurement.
{"formula": "V2Mo2Cr", "space_group": "Cmcm", "property": "relaxed structure and formation energy", "method": {"name": "r²SCAN", "program": "dft", "known_error": "On magnetic metals in our tests, it missed measured formation enthalpies by 0.08 eV per atom and volumes by 2% on average. Its competing phases and elements may have used any of our builds. Put on one zero, their energies agreed within 0.13 meV per atom in nine of ten, but about one magnetic run in fifty ended in another state."}, "notes": ["A learned potential took the relaxation's first steps, and DFT finished it. No distortion of lower symmetry was looked for, except any that an order of spins or orbitals brings, so the crystal may be unstable against one.", "The hull is built from a list of measured and predicted phases of these elements, in the same method. Most of those were relaxed by a learned potential and then loosely by DFT, which in a few left the potential's cell as it was.", "In our tests the cohesive energies of 22 transition metals missed by 0.4 eV per atom on average, and a compound carries its elements' errors in proportion.", "The states at the Fermi level are averaged over about 0.1 eV.", "A label such as V1 counts that element's sites, in the structure's order.", "The formation energy is relative to bcc V, bcc Mo and antiferromagnetic bcc Cr.", "Our list of phases has no other structure of this formula, so none was compared.", "r²SCAN puts the magnetic metals Cr, Fe and Co too low in energy beside many of their compounds, so one that has been made can seem unstable, most of all where that element is among its competing phases. In our tests, the formation energies of CoSb, Co₂P, Zr₂Co, HfCo₂, FeGe, FeSi and Cr₃Si lay about 0.1 to 0.2 eV per atom above measured ones, but those of Pt's alloys with Cr or Fe (CrPt₃, FePt, FePt₃ and Fe₃Pt) lay about as far below.", "r²SCAN can give a metal moments that are too large, or that the real one lacks, and can choose the wrong order."], "values": {"formation_energy_eV_per_atom": -0.038, "energy_above_hull_meV_per_atom": 66, "cohesive_energy_eV_per_atom": 4.86, "band_gap_eV": 0.0, "states_at_fermi_level_per_eV_per_atom": 0.55, "unenhanced_sommerfeld_coefficient_mJ_per_K2_per_mol_of_atoms": 1.31, "density_g_per_cm3": 8.22, "volume_Å3_per_atom": 13.97, "magnetic_order": "ferrimagnetic", "kind_of_order_is_decided_in_this_method": true, "net_moment_μB_per_formula_unit": 0.26, "dimensions_of_bonding": 3, "is_polar": false, "nearest_neighbours_Å": {"V–Mo": 2.58, "Mo–Cr": 2.59}, "neighbours": {"V1": "8 Mo (2 at 2.62, 2 at 2.65 and 4 at 3.03 Å), 3 Cr (2 at 2.63 and 1 at 3.05 Å) and 3 V (2 at 2.66 and 1 at 3.00 Å)", "V2": "5 Mo (2 at 2.58, 2 at 2.63 and 1 at 3.03 Å), 4 Cr at 2.63 Å and 5 V (1 at 3.00 and 4 at 3.03 Å)", "Mo1": "2 Cr at 2.59 Å, 5 Mo (2 at 2.64, 2 at 2.68 and 1 at 3.10 Å) and 7 V (2 at 2.65 and 5 at 3.03 Å)", "Mo2": "6 V (2 at 2.58, 2 at 2.62 and 2 at 2.63 Å), 3 Mo (2 at 2.64 and 1 at 3.10 Å) and 5 Cr (1 at 3.01 and 4 at 3.03 Å)", "Cr": "7 Mo (2 at 2.59, 1 at 3.01 and 4 at 3.03 Å) and 7 V (6 at 2.63 and 1 at 3.05 Å)"}, "lowest_mixture_of_other_formulas": [{"formula": "VMo", "space_group": "Pm-3m", "share_of_atoms": 0.8, "formation_energy_eV_per_atom": -0.13, "structure_is_from": "OQMD"}, {"formula": "Cr", "share_of_atoms": 0.2}], "energy_above_that_mixture_meV_per_atom": 66}, "structure": {"cell": {"a": 4.257, "b": 15.189, "c": 4.321}, "sites": [["V", "4c", 0, 0.0512, 0.25], ["V", "4c", 0, 0.2486, 0.25], ["Mo", "4c", 0, 0.4479, 0.25], ["Mo", "4c", 0, 0.6521, 0.25], ["Cr", "4c", 0, 0.8505, 0.25]], "relaxed_in": "r²SCAN", "before_relaxation": {"source": "a calculated one from the Alexandria database", "space_group": "Cmcm", "cell": {"a": 4.266, "b": 15.195, "c": 4.328}, "sites": [["V", "4c", 0, 0.0518, 0.25], ["V", "4c", 0, 0.2486, 0.25], ["Mo", "4c", 0, 0.4472, 0.25], ["Mo", "4c", 0, 0.6528, 0.25], ["Cr", "4c", 0, 0.8505, 0.25]]}}, "run_times": {"relaxation_and_ground_state": ["The learned potential PET-OMat, first guess at the structure, which DFT may not use (10 atoms): 9 s on 4 vCPUs (AMD EPYC).", "r²SCAN single point, 3 runs (10 atoms, spin-polarised): from 49 s (72 k-points) to 69 s (240 k-points, light settings) on 4 vCPUs (AMD EPYC), summing to 3.1 min.", "r²SCAN single point, 4 runs (20 atoms, spin-polarised, light settings): from 63 s (108 k-points) to 3.5 min (144 k-points) on 16 vCPUs (AMD EPYC), summing to 6.9 min.", "r²SCAN relaxation, 7 runs: from 12 s (10 atoms, 280 k-points, 7 steps) to 74 s (20 atoms, 140 k-points, spin-polarised, 9 steps) on 16 vCPUs (AMD EPYC), summing to 4.6 min.", "r²SCAN single point, 14 runs (10 atoms, light settings): from 12 s (216 k-points) to 57 s (216 k-points, spin-polarised) on 4 vCPUs (AMD EPYC), summing to 7.0 min.", "r²SCAN single point, 13 runs (spin-polarised): from 13 s (20 atoms, 140 k-points, light settings) to 35 s (20 atoms, 144 k-points, light settings) on 16 vCPUs (AMD EPYC), summing to 4.6 min.", "r²SCAN single point with band energies (10 atoms, 672 k-points, bands at 302 k-points, spin-polarised): 31 s on 16 vCPUs (AMD EPYC).", "Together these used 5.1 vCPU-hours."]}}